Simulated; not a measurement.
{"formula": "FeGe(OH)6", "space_group": "P-1", "property": "the elastic constants, and the bulk, shear and Young's moduli, in HSE06+D3", "method": {"name": "small strains in HSE06, starting from the crystal as relaxed in HSE06+D3", "program": "dft", "run_in": "HSE06+D3", "as_run": ["The DFT code strained the relaxed crystal in HSE06+D3. Its stresses aren't corrected for its coarse k-mesh, since we make no such correction for a magnetic insulator."], "by_quantity": ["elastic constant C₁₁, elastic constant C₁₂, elastic constant C₁₃, elastic constant C₃₃, elastic constant C₄₄, elastic constant C₆₆: HSE06+D3; in the model cell's axes, which needn't be the real crystal's"], "in_general": "The crystal is relaxed in HSE06, with D3 dispersion if its ground state is in HSE06+D3 or has layers, chains or molecules, and strained slightly along each independent direction, in its magnetic order. Each cell's atoms are relaxed on a coarse k-mesh, and r²SCAN's change of stress on a fine one corrects for that, except in magnetic, correlated or nearly gapless insulators. The moduli are Hill's means at 0 K. The DFT code relaxes the crystal and each strained cell's atoms, and gives the stresses. Our own scripts combine them and fit the constants.", "caveats": ["The real crystal is in P4₂/n, with its H disordered. This is an ordered model of it."]}, "notes": ["The DFT code strained the relaxed crystal in HSE06+D3. Its stresses aren't corrected for its coarse k-mesh, since we make no such correction for a magnetic insulator."], "caution": "Some of these results are doubtful; see the notes after them.", "values": {"bulk_modulus_in_HSE06+D3_in_GPa": 89, "shear_modulus_in_HSE06+D3_in_GPa": 55, "Young's_modulus_in_HSE06+D3_in_GPa": 138}, "structure": {"cell": {"a": 7.392, "b": 7.478, "c": 7.493, "alpha": 90.17, "beta": 90.3, "gamma": 90.12}, "sites": [["Fe", "1a", 0, 0, 0], ["Fe", "1e", 0.5, 0.5, 0], ["Fe", "1f", 0.5, 0, 0.5], ["Fe", "1g", 0, 0.5, 0.5], ["Ge", "1b", 0, 0, 0.5], ["Ge", "1c", 0, 0.5, 0], ["Ge", "1d", 0.5, 0, 0], ["Ge", "1h", 0.5, 0.5, 0.5], ["O", "2i", 0.0583, 0.4256, 0.7684], ["O", "2i", 0.0732, 0.0736, 0.7306], ["O", "2i", 0.0843, 0.7333, 0.9386], ["O", "2i", 0.087, 0.7674, 0.5522], ["O", "2i", 0.2323, 0.0652, 0.4182], ["O", "2i", 0.2348, 0.4349, 0.0771], ["O", "2i", 0.2657, 0.0821, 0.0605], ["O", "2i", 0.2677, 0.4211, 0.4296], ["O", "2i", 0.4127, 0.5545, 0.7319], ["O", "2i", 0.417, 0.9422, 0.7662], ["O", "2i", 0.429, 0.7694, 0.0721], ["O", "2i", 0.4365, 0.7323, 0.4289], ["H", "2i", 0.0652, 0.2938, 0.7598], ["H", "2i", 0.0949, 0.7378, 0.809], ["H", "2i", 0.1994, 0.0348, 0.7414], ["H", "2i", 0.2114, 0.7617, 0.5086], ["H", "2i", 0.2384, 0.0593, 0.2874], ["H", "2i", 0.2396, 0.4395, 0.2086], ["H", "2i", 0.2608, 0.2141, 0.0579], ["H", "2i", 0.2625, 0.2902, 0.4369], ["H", "2i", 0.2887, 0.51, 0.7356], ["H", "2i", 0.301, 0.7588, 0.0371], ["H", "2i", 0.4053, 0.8123, 0.761], ["H", "2i", 0.4334, 0.7372, 0.2984]], "relaxed_in": "HSE06+D3", "starting_structure": "one from the Crystallography Open Database (Ross et al., American Mineralogist, 1988), to which we added H by geometry"}, "notes_on_the_results": {"notes": ["Elastic constants in GPa (atoms relaxed under strains of about 1%, x along a and y in the plane of a and b): C₁₁ = 175, C₁₂ = 40.3, C₁₃ = 42.7, C₂₂ = 201, C₂₃ = 33.4, C₃₃ = 192, C₄₄ = 41.6, C₅₅ = 49.8, C₆₆ = 45.9, C₁₄ = 0.1, C₁₅ = −1.6, C₁₆ = −4.6, C₂₄ = 8.5, C₂₅ = −0.5, C₂₆ = 3.4, C₃₄ = −7.4, C₃₅ = 1.8, C₃₆ = 2.2, C₄₅ = 0.5, C₄₆ = 0.1, C₅₆ = −0.9.", "A polycrystal, by Hill's mean: bulk modulus 88.9 GPa, shear modulus 55.5 GPa, Young's modulus 138 GPa, Poisson's ratio 0.24."], "on_the_method": {"caveats": ["D3's coefficients change steeply with this crystal's size, which may have given it a false cell, energy, modulus or magnetic order."]}}, "run_times": {"this_calculation": ["HSE06+D3 relaxation in a fixed cell for the elastic constants, 13 runs (56 atoms, 16 k-points, spin-polarised): from 5.9 min (3 steps) to 11 min (5 steps) on 16 vCPUs (Intel Xeon), summing to 1.8 h."]}}